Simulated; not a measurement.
{"formula": "Li3LuBr6", "space_group": "C2", "property": "orbital make-up of the electronic states", "method": {"name": "r²SCAN+rVV10, with Löwdin's projections of the states", "program": "our DFT code", "known_error": "In our tests on 61 crystals, our DFT code and VASP agreed within 0.05 eV on a centre and 1 point on a share nine times in ten, but another choice of orbitals often changes a share by 10 to 60% of itself, and typically moves a centre by 0.1 eV, or by 0.3 for an early metal's d and 0.7 for a metal's p."}, "notes": ["Our DFT code projects the states on free atoms' orbitals, made orthogonal by Löwdin's method, and our own script averages over energy, so counts and shares are approximate.", "A shell's centre is the mean energy of the middle 80% of its filled states, over all its element's atoms, and its marks are the means around their 10% and 90% points. Its count includes its share of the bonds, so a formally empty shell has one too.", "Energies are from the valence-band top, and states are counted down to −12 eV, or −17 for Lu 5d and Br 4p. A shell may have gaps between its marks, so its centre is a mean and needn't be a level. Weight in a distant band can pull a mark far out, and the centre too.", "The shares of the highest filled and the lowest empty state are means over any states that are degenerate with them. Those within 0.3 eV can differ, since a flatter band nearby can outweigh that state.", "The rest of the states lies in shells that aren't named, such as most elements' outer s, or in no orbital, as between the atoms. Most metals' empty p shells aren't projected on, so their neighbours' counts and shares take in part of that weight.", "The d shell of Lu is wide enough to take in part of the neighbours' states, so its weight in the filled states can be too high.", "r²SCAN puts Lu's filled 4f levels too high, so their centre is too shallow.", "These states are calculated without spin–orbit coupling, which would split Br 4p and Lu 4f.", "The remaining notes are on the crystal's structure and ground state.", "The gap of a halide in r²SCAN+rVV10 is typically 25 to 35% too narrow, by our tests."], "values": {"filled_shells": {"Lu 5d": {"electrons_per_atom": 1.8, "centre_eV": null, "lower_mark_eV": null, "upper_mark_eV": -1.0}, "Lu 4f": {"electrons_per_atom": 14.0, "centre_eV": -3.34, "lower_mark_eV": -3.4, "upper_mark_eV": -3.3}, "Br 4p": {"electrons_per_atom": 5.5, "centre_eV": -1.38, "lower_mark_eV": -2.7, "upper_mark_eV": -0.3}}, "shares_within_0.3_eV_of_the_valence_band_top_percent": {"Br 4p": 98, "Lu 4f": 1, "Lu 5d": 1, "the rest": 1}, "shares_within_0.3_eV_of_the_conduction_band_bottom_percent": {"Lu 5d": 79, "Br 4p": 10, "the rest": 12}, "shares_of_the_highest_filled_state_percent": {"Br 4p": 98, "Lu 4f": 1, "the rest": 1}, "shares_of_the_lowest_empty_state_percent": {"Lu 5d": 79, "Br 4p": 9, "the rest": 13}}, "structure": {"cell": {"a": 6.766, "b": 11.685, "c": 6.739, "beta": 109.75}, "sites": [["Li", "2a", 0, 0, 0], ["Li", "2a", 0, 0.3388, 0], ["Li", "2b", 0, 0.5057, 0.5], ["Lu", "2a", 0, 0.6694, 0], ["Br", "4c", 0.241, 0.502, 0.2509], ["Br", "4c", 0.2505, 0.8371, 0.2396], ["Br", "4c", 0.2484, 0.164, 0.2426]], "relaxed_in": "r²SCAN+rVV10", "starting_structure": "a calculated one, made by putting other elements into a structure from the Materials Project or the Crystallography Open Database and relaxing it with the learned potential PET-OMat"}, "ground_state": {"method": "r²SCAN+rVV10", "program": "our DFT code", "energy_above_hull_meV_per_atom": 1, "magnetic_order": "none"}, "notes_on_the_results": {"notes": ["Part of Lu 5d lies far down, among the s bands, which pull its lower mark down to −13.5 eV, and can pull its centre too, which comes out at −3.50 eV, so neither is given as a value."]}, "run_times": {"this_property": ["Our DFT code, r²SCAN+rVV10 single point with density of states (10 atoms, 100 k-points, 900-point k-mesh for the density of states): 30 s on 16 vCPUs (AMD EPYC)."]}}